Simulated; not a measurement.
{"series": "on amorphous InGaZnO₄ with 6.9 OH per nm²: MCl₅ binds at O–H and loses Cl as HCl", "what_changes": "the central atom M", "about": "These values are gathered from the members' own records, and the series may have further members that aren't given here. A pair of members is compared in the methods that have both. The methods disagree on it if two put it in opposite orders, each by more than any stated margin, and it's otherwise too close to tell if one is within that margin. Signs are counted likewise. A percentage is null where the mean size is within the margin. Agreement between methods doesn't show that they're right.", "quantities": [{"quantity": "the adsorption energy, in eV", "methods_and_checks": ["Plane-wave PAW DFT on slabs in VASP 6.6.1, with no zero-point terms. A learned potential proposed the structures, r²SCAN+rVV10 converged them, and any other method is a single point on those. This sort of step missed our check against measurements. Against 4 measured apparent activation energies, of silanes with silica's OH and of water with Al–CH₃, with zero-point terms added, r²SCAN+rVV10 was off by 0.27 eV on average (31% of their mean size), and too low in 2. On the same structures the error was 0.26 eV (30%) in HSE06-D3(BJ), 0.28 eV (33%) in rev-vdW-DF2, 0.48 eV (56%) in RPBE. Of 5 differences over 0.3 eV between those cases, r²SCAN+rVV10 had the right sign in 3, and was off by 0.45 eV (55%) on average. One reference was measured in supercritical CO₂, and one is our slope through two measured rates. No barrier of a metal precursor, or on a nitride, was checked. As a rough test of energies, one molecule's ligand exchanges in r²SCAN+rVV10 released this share of a whole cycle's measured heat, which includes the film's condensation: 72% for Al₂O₃. These checks, and any counts of repeated searches, are from calculations in our DFT code, another code. On our DFT code's structures for 81 cases, VASP's barriers and energies differed from that code's by a mean 0.016 eV in r²SCAN+rVV10 (1.4% of their mean size), by 0.009 eV or less in HSE06-D3(BJ) and RPBE (under 1%), and by 0.031 eV in rev-vdW-DF2 (3%). In the 38 quickest of 64 cases that were repeated whole, r²SCAN+rVV10's values differed by a median 0.013 eV (1%). But three of those searches ended with another path or site, and had values up to fourfold, or 1.5 eV, apart. RPBE has no dispersion term, so can put a state that dispersion binds, as it does a large adsorbed molecule, far too high. The methods' agreement is therefore also counted without it."], "members": [{"member": "Ta", "note": "Its own record lists a doubt. In its adsorbed state a bond of the surface's own has already changed. It lies at whichever site of one amorphous patch its own search chose, so a difference from another member can be that of their sites.", "r²SCAN+rVV10": -2.85, "HSE06-D3(BJ)": -2.97, "rev-vdW-DF2": -2.41, "RPBE": -1.04}, {"member": "W", "note": "Its own record lists a doubt. In its adsorbed state a bond of the surface's own has already changed. It lies at whichever site of one amorphous patch its own search chose, so a difference from another member can be that of their sites.", "r²SCAN+rVV10": -3.35, "HSE06-D3(BJ)": -3.49, "rev-vdW-DF2": -2.89, "RPBE": -1.22}], "agreement": {"margin": 0.03, "all methods but RPBE": {"on_each_member's_sign": {"agree": 2, "disagree": 0}, "on_each_pair's_order": {"agree": 1, "disagree": 0}}, "all methods": {"on_each_member's_sign": {"agree": 2, "disagree": 0}, "on_each_pair's_order": {"agree": 1, "disagree": 0}}, "HSE06-D3(BJ) against r²SCAN+rVV10": {"on_each_member's_sign": {"agree": 2, "disagree": 0}, "on_each_pair's_order": {"agree": 1, "disagree": 0}, "mean_difference": -0.13, "mean_absolute_difference_as_percent_of_the_mean_size": 4.2, "mean_absolute_difference_in_changes_between_members_as_percent_of_their_mean_size": 4.0}, "rev-vdW-DF2 against r²SCAN+rVV10": {"on_each_member's_sign": {"agree": 2, "disagree": 0}, "on_each_pair's_order": {"agree": 1, "disagree": 0}, "mean_difference": 0.45, "mean_absolute_difference_as_percent_of_the_mean_size": 14.5, "mean_absolute_difference_in_changes_between_members_as_percent_of_their_mean_size": 4.0}, "RPBE against r²SCAN+rVV10": {"on_each_member's_sign": {"agree": 2, "disagree": 0}, "on_each_pair's_order": {"agree": 1, "disagree": 0}, "mean_difference": 1.97, "mean_absolute_difference_as_percent_of_the_mean_size": 63.5, "mean_absolute_difference_in_changes_between_members_as_percent_of_their_mean_size": 64.0}}}, {"quantity": "the reaction energy, in eV", "methods_and_checks": ["Plane-wave PAW DFT on slabs in VASP 6.6.1, with no zero-point terms. A learned potential proposed the structures, r²SCAN+rVV10 converged them, and any other method is a single point on those. This sort of step missed our check against measurements. Against 4 measured apparent activation energies, of silanes with silica's OH and of water with Al–CH₃, with zero-point terms added, r²SCAN+rVV10 was off by 0.27 eV on average (31% of their mean size), and too low in 2. On the same structures the error was 0.26 eV (30%) in HSE06-D3(BJ), 0.28 eV (33%) in rev-vdW-DF2, 0.48 eV (56%) in RPBE. Of 5 differences over 0.3 eV between those cases, r²SCAN+rVV10 had the right sign in 3, and was off by 0.45 eV (55%) on average. One reference was measured in supercritical CO₂, and one is our slope through two measured rates. No barrier of a metal precursor, or on a nitride, was checked. As a rough test of energies, one molecule's ligand exchanges in r²SCAN+rVV10 released this share of a whole cycle's measured heat, which includes the film's condensation: 72% for Al₂O₃. These checks, and any counts of repeated searches, are from calculations in our DFT code, another code. On our DFT code's structures for 81 cases, VASP's barriers and energies differed from that code's by a mean 0.016 eV in r²SCAN+rVV10 (1.4% of their mean size), by 0.009 eV or less in HSE06-D3(BJ) and RPBE (under 1%), and by 0.031 eV in rev-vdW-DF2 (3%). In the 38 quickest of 64 cases that were repeated whole, r²SCAN+rVV10's values differed by a median 0.013 eV (1%). But three of those searches ended with another path or site, and had values up to fourfold, or 1.5 eV, apart. RPBE has no dispersion term, so can put a state that dispersion binds, as it does a large adsorbed molecule, far too high. The methods' agreement is therefore also counted without it."], "members": [{"member": "Ta", "note": "Its own record lists a doubt. It lies at whichever site of one amorphous patch its own search chose, so a difference from another member can be that of their sites.", "r²SCAN+rVV10": -1.96, "HSE06-D3(BJ)": -1.94, "rev-vdW-DF2": -1.44, "RPBE": 0.35}, {"member": "W", "note": "Its own record lists a doubt. It lies at whichever site of one amorphous patch its own search chose, so a difference from another member can be that of their sites.", "r²SCAN+rVV10": -2.08, "HSE06-D3(BJ)": -2.32, "rev-vdW-DF2": -1.68, "RPBE": 0.01}], "agreement": {"margin": 0.03, "all methods but RPBE": {"on_each_member's_sign": {"agree": 2, "disagree": 0}, "on_each_pair's_order": {"agree": 1, "disagree": 0}}, "all methods": {"on_each_member's_sign": {"agree": 0, "disagree": 1, "too_close_to_tell": 1}, "on_each_pair's_order": {"agree": 1, "disagree": 0}}, "HSE06-D3(BJ) against r²SCAN+rVV10": {"on_each_member's_sign": {"agree": 2, "disagree": 0}, "on_each_pair's_order": {"agree": 1, "disagree": 0}, "mean_difference": -0.11, "mean_absolute_difference_as_percent_of_the_mean_size": 6.4, "mean_absolute_difference_in_changes_between_members_as_percent_of_their_mean_size": 216.7}, "rev-vdW-DF2 against r²SCAN+rVV10": {"on_each_member's_sign": {"agree": 2, "disagree": 0}, "on_each_pair's_order": {"agree": 1, "disagree": 0}, "mean_difference": 0.46, "mean_absolute_difference_as_percent_of_the_mean_size": 22.8, "mean_absolute_difference_in_changes_between_members_as_percent_of_their_mean_size": 100.0}, "RPBE against r²SCAN+rVV10": {"on_each_member's_sign": {"agree": 0, "disagree": 1, "too_close_to_tell": 1}, "on_each_pair's_order": {"agree": 1, "disagree": 0}, "mean_difference": 2.2, "mean_absolute_difference_as_percent_of_the_mean_size": 108.9, "mean_absolute_difference_in_changes_between_members_as_percent_of_their_mean_size": 183.3}}}]}